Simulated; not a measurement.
{"formula": "ScCl3", "space_group": "R-3", "property": "relaxed structure and ground state", "method": {"name": "PBE+D3", "program": "dft", "in_general": "The crystal is relaxed with density functional theory in a plane-wave PAW code, using PBE+D3, with spin. That is PBE, a GGA functional, with the D3(BJ) correction for dispersion forces. DFT starts from a learned potential's guess (PET-MAD or PET-OMat) where that lies near the starting structure, and from the starting structure too where the guess goes far. A few collinear magnetic orders are tried wherever a moment survives, and the relaxation keeps the starting symmetry unless such an order lowers it. All this is at 0 K, for perfectly ordered crystals, without zero-point energy, spin–orbit coupling or a Hubbard U."}, "values": {"volume_Å3_per_atom": 25.77, "density_g_per_cm3": 2.44, "formation_energy_eV_per_atom": -2.266, "band_gap_eV": 3.67, "least_direct_gap_eV": 3.82, "magnetic_order": "none"}, "structure": {"cell": {"a": 6.351, "c": 17.708}, "sites": [["Sc", "6c", 0, 0, 0.1665], ["Cl", "18f", -0.0004, 0.356, 0.5799]], "relaxed_in": "PBE+D3", "starting_structure": "a measured one from the Crystallography Open Database", "before_relaxation": {"space_group": "R-3", "cell": {"a": 6.378, "c": 17.79}, "sites": [["Sc", "6c", 0, 0, 0.1667], ["Cl", "18f", 0.001, 0.3457, 0.5791]]}}, "measured": ["Measured at 293 K: a = 6.378 Å and c = 17.790 Å (Acta Chemica Scandinavica, 1994; COD 1558410). The relaxed volume is 1.3% smaller. In the measured cell, the relaxed fractional coordinates put every atom within 0.08 Å of its measured place."], "notes_on_the_results": {"notes": ["Relaxed ScCl₃: space group R-3, 8 atoms in the primitive cell, 25.77 Å³ per atom, 2.44 g/cm³", "Neighbours: Sc has 6 Cl at 2.49 Å [ScCl₆ octahedron, angles 85 to 93°]. Cl has 2 Sc at 2.49 Å (95° apart). The shortest Sc–Sc distance is 3.67 Å.", "The strongest bonds, judged by their lengths, form layers, and the shortest contact between those is Cl–Cl at 3.69 Å.", "Formation energy: −2.266 eV per atom, from hcp Sc (space group P6_3/mmc) and Cl₂ molecules.", "Magnetism: no moments survive from a start with parallel spins.", "Band gap (PBE+D3): 3.67 eV, indirect, from a point near k = (0.02, 0.11, 0) to the zone-boundary point k = (0.5, 0, 0.5). The least direct gap is 3.82 eV, at the zone-boundary point k = (0.5, 0, 0.5). Here k is in the reciprocal axes of the conventional cell."]}, "run_times": {"this_calculation": ["PBE+D3 single point (8 atoms, 50 k-points, spin-polarised): 8 s on 4 vCPUs (AMD EPYC).", "PBE+D3 relaxation (8 atoms, 50 k-points, 7 steps): 19 s on 4 vCPUs (Intel Xeon).", "PBE+D3 relaxation (8 atoms, 6×6×6 k-mesh, 2 steps): 3 s on 16 vCPUs (AMD EPYC).", "PBE+D3 single point with band energies, 4 runs (8 atoms, 4×4×4 k-mesh): from 4 s (bands at 15 k-points) to 7 s (bands at 68 k-points) on 4 vCPUs (AMD EPYC), summing to 22 s.", "s-dftd3, D3 dispersion energies at several volumes (8 atoms): 1 s on 4 vCPUs (AMD EPYC).", "Together these used 4.1 vCPU-minutes."]}}